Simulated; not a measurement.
{"formula": "SrCuSeF", "space_group": "P4/nmm", "property": "point defect", "of": {"defect": "Cu vacancy"}, "method": {"name": "HSE06 supercell at one k-point, with the atoms held where r²SCAN left them after a search in PBEsol, and corrected for its size", "program": "VASP 6.6.1, with our DFT code for the band gap and the permittivities, and pydefect 0.10.1 for the correction", "known_error": "This sort of defect wasn't checked systematically, but donors' levels deeper than 0.1 eV were 0.3 eV from measured ones on average, and anion vacancies' 0.5 eV."}, "notes": ["Charges from +1 to −1 were calculated, in a supercell of 64 atoms whose images lie 11.5 Å apart. There, at one mean-value k-point, away from Γ, VASP relaxed seven defect structures with PBEsol, and then, with r²SCAN, the best at each charge that the defect held. A relaxation stops, often at its first step in the second functional, once it is predicted to gain under 4 meV more in the first or 8 meV in the second, and that gain is counted. One that runs out of steps may have up to 50 meV left. The size correction (after Kumagai and Oba) uses a static permittivity of 11.5 to 12.7 by axis.", "The remaining notes are on the crystal's structure and ground state.", "r²SCAN puts Cu's and Ag's filled d levels too high, so such a compound's gap is typically 0.6 to 1.1 eV too narrow, and can close."], "caution": "Some of these results are doubtful; see the notes after them.", "values": {"host_band_gap_eV": 2.49, "stable_charges": [0, -1], "transition_levels": [{"charges": "0/-1", "above_valence_band_eV": 0.11, "below_conduction_band_eV": 2.38, "kind": "shallow acceptor"}]}, "structure": {"origin_choice": 2, "cell": {"a": 4.05, "c": 8.846}, "sites": [["Sr", "2c", 0.25, 0.25, 0.3392], ["Cu", "2a", 0.75, 0.25, 0], ["Se", "2c", 0.25, 0.25, 0.8318], ["F", "2b", 0.75, 0.25, 0.5]], "relaxed_in": "r²SCAN", "starting_structure": "a calculated one from the Materials Project"}, "ground_state": {"method": "r²SCAN", "program": "our DFT code", "energy_above_hull_meV_per_atom": 0, "magnetic_order": "none"}, "notes_on_the_results": {"notes": ["VASP then ran HSE06 on two of the defect's structures and on the perfect cell, with the atoms held. Those are the states that were stable in r²SCAN or might become so, and the hybrid hasn't tested any other charge. The valence-band top is the perfect cell's highest level, moved by r²SCAN's step from its k-point to the true top, and the gap of 2.5 eV is HSE06's by our DFT code.", "As the Fermi level rises through the gap, the defect's charge goes from 0 to −1. (0/−1) is shallow: no deeper state of its hole was found, and a hydrogen-like model with a calculated band mass of 1.2 free-electron masses binds it by roughly 0.11 eV. No positive state was found to be stable in the gap.", "Counting from the valence-band top, the study from r²SCAN's energies, in the same gap, has (0/−1) shallow, about 0.11 eV from the valence-band top by a hydrogen-like model.", "At a charge of −1, its 4 nearest Se (at first 2.51 Å away) move by under 0.05 Å on average, and its 4 nearest Cu (at first 2.86 Å away) move by under 0.05 Å on average.", "In HSE06 some of the charge is in a band at a charge of 0, so that state is left out.", "These further numbers aren't settled. A state at a charge of 0 isn't counted, since some of the charge is in a band. If it is counted, then by HSE06's own states, at 0 and −1, (0/−1) lies 0.22 eV above the valence-band top. The energy of so spread a hole depends on the cell. At its one k-point, the perfect crystal's highest filled level lies 0.07 eV below the valence-band top, and the hole gains up to 0.11 eV by exchange with itself.", "A shallow level's depth isn't the hybrid's own, since the model takes its mass and permittivity from the study in r²SCAN. HSE06 often makes so wide a gap too narrow, by a few tenths of an eV or, in the widest, by over 2 eV, so levels may lie further from one edge or both than is given, and one just inside the true gap may be missed."]}, "run_times": {"this_property": ["Our DFT code, r²SCAN single point (8 atoms, 64 k-points): 6 s on 4 vCPUs (AMD EPYC).", "Our DFT code, HSE06 single point (8 atoms, 64 k-points): 15 s on 16 vCPUs (AMD EPYC).", "Our DFT code, r²SCAN single point with band energies (8 atoms, 128 k-points, bands at 4 k-points): 8 s on 4 vCPUs (AMD EPYC).", "Our DFT code, r²SCAN DFPT Γ-point phonons, permittivity and Born charges with their ground state (8 atoms, 100 k-points, further k-points of its own for the field's response): 36 s on 16 vCPUs (AMD EPYC).", "pydefect, finite-size charge corrections, 8 runs: 2 to 3 s each on 4 vCPUs, summing to 20 s.", "Its runs, timed or not, include those on the perfect crystal, and the semilocal search for the defect's structures."]}}